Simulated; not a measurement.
{"formula": "YCuSi", "space_group": "P6_3/mmc", "property": "phonon spectrum", "method": {"name": "harmonic phonons by finite displacements in r²SCAN", "program": "Our DFT code for the forces and phonopy 4.13 for the interpolation, with our own scripts for the force constants and sums", "known_error": "In our tests on crystals that r²SCAN makes metals without moments, the entropy at 298 K was typically 2% from the measured one and at worst 13% too low (13 crystals), the highest optical frequency at Γ, without any longitudinal shift, typically 4% and at worst 14% (14), and the zone's boundary wasn't tested."}, "notes": ["The force constants are from frozen waves at 8 distinct wavevectors, on a superlattice that is at least 15 Å across.", "The electrons are smeared by 0.15 eV, which weakens any anomaly that comes from the Fermi surface.", "The sums over the modes are given whether or not the crystal survives to each temperature, and leave out anharmonicity, thermal expansion and the electrons' part.", "The k-points can move a metal's low modes far: in our tests a denser mesh raised one by half in one metal, and made a large imaginary one real in another.", "An instability that the Fermi surface causes between the calculated wavevectors could be missed, as could a weak one to a uniform strain.", "The Debye temperature is that of a Debye spectrum with the same mean frequency, and can lie far from the usual one, which rests on the sound waves.", "The dispersion's lines are in the reciprocal axes of the conventional cell, and run from Γ up to the wave that doubles the primitive cell. A point with * is interpolated, which is least sure for the lowest branches, and can make a real mode imaginary."], "values": {"has_imaginary_modes": false, "highest_frequency_cm-1": 361, "optical_frequencies_at_gamma_cm-1": [97, 117, 120, 120, 129, 129, 163, 163, 182, 183, 238, 322, 322, 333, 333], "frequencies_at_zone_boundary_cm-1": {"A": [72, 72, 72, 72, 84, 84, 143, 143, 153, 153, 153, 153, 241, 241, 329, 329, 329, 329], "M": [81, 111, 122, 123, 123, 136, 136, 137, 152, 152, 184, 192, 200, 206, 335, 337, 341, 346], "L": [94, 94, 122, 122, 129, 129, 136, 136, 150, 150, 180, 180, 198, 198, 337, 337, 341, 341]}, "dispersion_cm-1": {"(ζ, 0, 0)": {"ζ = 0": [0, 0, 0, 97, 117, 120, 120, 129, 129, 163, 163, 182, 183, 238, 322, 322, 333, 333], "ζ = 1/8*": [41, 45, 72, 103, 106, 125, 129, 132, 139, 161, 167, 182, 182, 238, 325, 326, 335, 336], "ζ = 1/4": [76, 81, 88, 118, 126, 128, 133, 145, 149, 156, 174, 182, 183, 232, 330, 332, 339, 342], "ζ = 3/8*": [82, 100, 108, 124, 125, 136, 140, 147, 150, 153, 181, 186, 193, 217, 334, 335, 341, 345], "ζ = 1/2": [81, 111, 122, 123, 123, 136, 136, 137, 152, 152, 184, 192, 200, 206, 335, 337, 341, 346]}, "(ζ, ζ, 0)": {"ζ = 0": [0, 0, 0, 97, 117, 120, 120, 129, 129, 163, 163, 182, 183, 238, 322, 322, 333, 333], "ζ = 1/6*": [84, 86, 93, 117, 135, 136, 143, 143, 150, 159, 173, 182, 184, 229, 327, 334, 338, 348], "ζ = 1/4": [88, 102, 120, 121, 138, 140, 145, 152, 158, 163, 186, 187, 191, 212, 324, 329, 350, 357], "ζ = 1/3*": [98, 98, 124, 135, 135, 135, 147, 147, 165, 168, 195, 195, 199, 199, 323, 323, 355, 361], "ζ = 1/2": [81, 111, 122, 123, 123, 136, 136, 137, 152, 152, 184, 192, 200, 206, 335, 337, 341, 346]}, "(0, 0, ζ)": {"ζ = 0": [0, 0, 0, 97, 117, 120, 120, 129, 129, 163, 163, 182, 183, 238, 322, 322, 333, 333], "ζ = 1/8*": [19, 19, 26, 102, 113, 113, 114, 134, 134, 162, 162, 178, 188, 242, 323, 323, 333, 333], "ζ = 1/4*": [37, 37, 49, 101, 101, 108, 114, 142, 142, 161, 161, 168, 205, 248, 324, 324, 332, 332], "ζ = 3/8*": [55, 55, 68, 87, 87, 97, 129, 148, 148, 156, 157, 157, 226, 249, 327, 327, 331, 331], "ζ = 1/2": [72, 72, 72, 72, 84, 84, 143, 143, 153, 153, 153, 153, 241, 241, 329, 329, 329, 329]}}, "density_of_states": {"bin_width_cm-1": 20, "percent_of_modes": [0, 0, 1, 3, 8, 7, 17, 19, 5, 13, 3, 2, 0, 0, 0, 0, 15, 8, 0]}, "mean_frequency_cm-1": 187, "mean_frequency_by_element_cm-1": {"Y": 134, "Cu": 155, "Si": 272}, "debye_temperature_of_the_mean_frequency_K": 359, "widest_gap_cm-1": 73, "branch_groups": [{"branches": 14, "range_cm-1": [0, 249], "kinetic_energy_percent": {"Y": 42, "Cu": 40, "Si": 18}}, {"branches": 4, "range_cm-1": [322, 361], "kinetic_energy_percent": {"Si": 88, "Cu": 11}}], "zero_point_energy_meV_per_atom": 34.8, "vibrational_free_energy_meV_per_atom": {"50 K": 34, "100 K": 31, "200 K": 15, "298 K": -13, "600 K": -139, "1000 K": -366}, "vibrational_entropy_J_per_K_mol_atoms": {"50 K": 2.4, "100 K": 9.6, "200 K": 22.3, "298 K": 31.1, "600 K": 47.8, "1000 K": 60.4}, "isochoric_heat_capacity_J_per_K_mol_atoms": {"50 K": 6.2, "100 K": 14.7, "200 K": 21.1, "298 K": 23.0, "600 K": 24.4, "1000 K": 24.8}, "isochoric_specific_heat_at_298_K_J_per_g_K": 0.383, "mean_on_site_force_constant_N_per_m": {"Y": 101, "Cu": 105, "Si": 134}, "rms_displacement_along_one_axis_at_298_K_Å": {"Y": 0.078, "Cu": 0.088, "Si": 0.08}, "rms_displacement_along_one_axis_at_0_K_Å": {"Y": 0.039, "Cu": 0.045, "Si": 0.05}, "rms_displacement_by_axis_at_298_K_Å": {"Y": {"c": 0.077, "perpendicular to c": 0.079}, "Cu": {"c": 0.111, "perpendicular to c": 0.073}, "Si": {"c": 0.096, "perpendicular to c": 0.07}}}, "structure": {"cell": {"a": 4.098, "c": 7.678}, "sites": [["Y", "2a", 0, 0, 0], ["Cu", "2c", "1/3", "2/3", 0.25], ["Si", "2d", "1/3", "2/3", 0.75]], "relaxed_in": "r²SCAN", "starting_structure": "a measured one from the Crystallography Open Database"}, "ground_state": {"method": "r²SCAN", "program": "our DFT code", "energy_above_hull_meV_per_atom": 0, "magnetic_order": "none"}, "notes_on_the_results": {"notes": ["The zone's boundary is listed only where a wave doubles the cell. The softest mode there has 47% of its kinetic energy on Y, 39% on Cu and 14% on Si, and moves the atoms mostly perpendicular to c.", "The remaining notes are on the crystal's structure and ground state.", "An estimate puts this formula's other structure higher. It rests on a stored DFT result in ABINIT's r²SCAN, shifted by a fit to the scale of our DFT code's r²SCAN. Only the shift depends on a structure that a learned potential relaxed."]}, "run_times": {"this_property": ["Our DFT code, r²SCAN single point (6 atoms, 1,152 k-points): 14 s on 4 vCPUs (AMD EPYC).", "Our DFT code, r²SCAN single point, 27 runs: from 12 s (6 atoms, 1,152 k-points) to 1.8 min (24 atoms, 288 k-points) on 16 vCPUs (AMD EPYC), summing to 26 min.", "phonopy, phonon spectrum and thermal properties from given force constants (6 atoms): 2 s on 4 vCPUs (AMD EPYC).", "phonopy, phonon density of states from given force constants (6 atoms): 2 s on 4 vCPUs (AMD EPYC).", "phonopy, phonon dispersion from given force constants (6 atoms): 1 s on 4 vCPUs (AMD EPYC).", "Together these used 6.9 vCPU-hours."]}}